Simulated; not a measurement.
{"formula": "SrCa7Mn6Ti2O22", "space_group": "P1", "property": "orbital make-up of the electronic states", "method": {"name": "r²SCAN+U (U = 1.7 eV on Mn and 1.4 eV on Ti), with Löwdin's projections of the states", "program": "our DFT code", "known_error": "In our tests on eleven compounds of Cr to Ni, VASP's U, which acts on other orbitals than our DFT code's, gave the d states 1 to 9 points more of the valence edge, in one made the lowest empty state another band's, and moved the d states' centre up by up to 0.4 eV and the anion's p down by up to 0.6 in the five where those were compared, while another choice of orbitals often changes a share by 10 to 60% of itself."}, "notes": ["Our DFT code projects the states on free atoms' orbitals, made orthogonal by Löwdin's method, and our own script averages over energy, so counts and shares are approximate.", "A shell's centre is the mean energy of the middle 80% of its filled states, over all its element's atoms, and its marks are the means around their 10% and 90% points. Its count includes its share of the bonds, so a formally empty shell has one too.", "What a shell has below the lowest energy that is counted, as in the 2s bands of N, O and F, is left out, so its count can be short.", "Energies are from the Fermi level, and states are counted down to −12 eV. A shell may have gaps between its marks, so its centre is a mean and needn't be a level. Weight in a distant band can pull a mark far out, and the centre too.", "The U lowers the filled states of the shell that it acts on and raises the empty ones, so these figures depend on its size.", "Densities of states are of both spins, and are converged to about 5%, except beside narrow peaks and in dips. Those at the Fermi level are averaged over about 0.1 eV, so beside a steep edge they take in its tail.", "The rest of the states lies in shells that aren't named, such as most elements' outer s, or in no orbital, as between the atoms. Most metals' empty p shells aren't projected on, so their neighbours' counts and shares take in part of that weight.", "The empty d shells of Sr and Ca are projected on for the shares, and not for the counts.", "The d shells of Sr and Ca are wide enough to take in part of the neighbours' states, so their weight at the Fermi level can be too high.", "The remaining notes are on the crystal's structure and ground state.", "r²SCAN+U can choose the wrong magnetic order, or give one to a crystal that really has none."], "caution": "The crystal's structure or ground state is in some doubt; see the notes after the results.", "values": {"filled_shells": {"Mn 3d": {"electrons_per_atom": 4.9, "centre_eV": -4.62, "lower_mark_eV": -6.4, "upper_mark_eV": -1.7}, "Ti 3d": {"electrons_per_atom": 2.0, "centre_eV": -4.79, "lower_mark_eV": -6.0, "upper_mark_eV": -2.8}, "O 2p": {"electrons_per_atom": 5.1, "centre_eV": -3.72, "lower_mark_eV": -6.0, "upper_mark_eV": -1.9}}, "states_at_the_fermi_level_per_eV_per_atom": 0.044, "mean_states_per_eV_per_atom_in_ranges_from_the_fermi_level": {"−1.5 to 0 eV": 0.072, "−0.3 to 0 eV": 0.039, "0 to 0.3 eV": 0.056, "0 to 1.5 eV": 0.099}, "shares_at_the_fermi_level_percent": {"Mn 3d": 54, "O 2p": 35, "Ca 3d": 1, "Ti 3d": 1, "the rest": 9}, "states_at_the_fermi_level_per_eV_per_atom_of_its_element": {"Sr 4d": 0.007, "Ca 3d": 0.003, "Mn 3d": 0.15, "Ti 3d": 0.007, "O 2p": 0.027}}, "structure": {"cell": {"a": 7.67, "b": 7.564, "c": 7.545, "alpha": 90.22, "beta": 90.22, "gamma": 90.34}, "sites": [["Sr", "1a", -0.0038, 0.0036, 0.0122], ["Ca", "1a", -0.0026, 0.4843, 0.9875], ["Ca", "1a", 0.5109, -0.0203, 1.0067], ["Ca", "1a", 0.5162, 0.4659, 1.0069], ["Ca", "1a", 0.4704, 0.0331, 0.4951], ["Ca", "1a", 0.4741, 0.5076, 0.4968], ["Ca", "1a", 0.9523, 0.015, 0.5098], ["Ca", "1a", 0.9673, 0.4998, 0.4898], ["Mn", "1a", 0.2281, 0.2504, 0.7441], ["Mn", "1a", 0.2415, 0.2524, 0.2477], ["Mn", "1a", 0.7292, 0.2488, 0.2515], ["Mn", "1a", 0.7298, 0.7413, 0.7511], ["Mn", "1a", 0.7425, 0.7435, 0.2507], ["Mn", "1a", 0.7364, 0.2474, 0.7463], ["Ti", "1a", 0.235, 0.7467, 0.2514], ["Ti", "1a", 0.2603, 0.743, 0.7579], ["O", "1a", 0.1936, 0.2073, 0.4926], ["O", "1a", 0.2749, 0.7751, 0.5027], ["O", "1a", 0.1851, 0.5042, 0.7093], ["O", "1a", 0.1888, 0.4965, 0.2763], ["O", "1a", 0.172, 0.7286, 0.9924], ["O", "1a", 0.2441, 0.2919, -0.0047], ["O", "1a", 0.2697, 0.0023, 0.2128], ["O", "1a", 0.2577, 0.9983, 0.7781], ["O", "1a", 0.4793, 0.7005, 0.8053], ["O", "1a", 0.4882, 0.7085, 0.2143], ["O", "1a", 0.4818, 0.282, 0.7144], ["O", "1a", 0.4865, 0.294, 0.2848], ["O", "1a", 0.7688, 0.7818, 0.9998], ["O", "1a", 0.7087, 0.991, 0.7112], ["O", "1a", 0.7107, 0.2149, 0.0001], ["O", "1a", 0.7063, -0.0048, 0.283], ["O", "1a", 0.7817, 0.2676, 0.4946], ["O", "1a", 0.7199, 0.6982, 0.5011], ["O", "1a", 0.7903, 0.4932, 0.2127], ["O", "1a", 0.7771, 0.4969, 0.7808], ["O", "1a", 0.9836, 0.7888, 0.2962], ["O", "1a", 0.983, 0.2146, 0.7722]], "relaxed_in": "r²SCAN+U (U = 1.7 eV on Mn and 1.4 eV on Ti)", "starting_structure": "a calculated one from the Materials Project"}, "ground_state": {"method": "r²SCAN+U", "program": "our DFT code", "energy_above_hull_meV_per_atom": 82, "magnetic_order": "ferrimagnetic"}, "notes_on_the_results": {"notes": ["Within 1.5 eV of the Fermi level the density of states, per eV and atom and averaged over about 0.1 eV, is highest (0.25) at the lower end of that range. Within 1.5 eV of the Fermi level it is lowest (0.011) at −1.15 eV.", "The remaining notes are on the crystal's structure and ground state.", "The crystal's relaxation moved far from the starting structure.", "Against the structure on which the magnetic orders were first compared, the lowest one's relaxation shifts atoms by up to 0.08 Å.", "The electrons with a U may settle in several states, and this is the lowest that a search found in this cell.", "The crystal comes out as a metal with its U, which suits insulators: a U favours moments, and an order of charges or orbitals that would open a gap can be missed."]}, "run_times": {"this_property": ["Our DFT code, r²SCAN+U single point with density of states, 2 runs (38 atoms, 5×5×5 k-mesh, 9×9×9 k-mesh for the density of states, spin-polarised): 27 to 41 min each on 16 vCPUs (Intel Xeon).", "Of these, the runs added for the analysis of the shells (methods run: r²SCAN+U) used 11 vCPU-hours.", "Of these, the runs added for the analysis of the Fermi level (methods run: r²SCAN+U) used 7.2 vCPU-hours.", "A calculation may also rest on runs that weren't added for it."]}}